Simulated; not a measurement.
{"formula": "InAlTe3", "space_group": "P2_1/c", "property": "effective masses", "method": {"name": "r²SCAN+rVV10 without spin–orbit coupling or phonons, as the bare bands' conductivity masses, averaged over each edge's carriers at 300 K", "program": "The DFT code and BoltzTraP2 26.3.1", "known_error": "In our tests against HSE06 with spin–orbit coupling, r²SCAN's mean masses were 8% off for the electrons of 12 semiconductors and 13% off for the holes of nine, which were mostly too light."}, "notes": ["A carrier's mass is the harmonic mean over directions.", "The distance to the next band is the least at one k-point, among the states within 0.1 eV of the edge.", "Spin–orbit coupling on its heavy atoms can change the masses markedly.", "Coordinates of k are in the reciprocal axes of the conventional cell.", "The remaining notes are on the crystal's structure and ground state.", "Without spin–orbit coupling, a narrow gap in r²SCAN+rVV10 of a compound of Sb, Te, Hg or Tl can be too wide as well as too narrow.", "With spin–orbit coupling a gap in r²SCAN+rVV10 is usually too narrow, so it needn't be nearer the real one than the gap without."], "caution": "Some of these results are doubtful; see the notes after them.", "structure": {"cell": {"a": 7.444, "b": 8.14, "c": 13.379, "beta": 123.32}, "sites": [["In", "4e", 0.074, 0.2452, 0.4971], ["Al", "4e", 0.2849, 0.5317, 0.859], ["Te", "4e", 0.0975, 0.0447, 0.6772], ["Te", "4e", 0.2728, 0.547, 0.661], ["Te", "4e", 0.4464, 0.2485, 0.4815]], "relaxed_in": "r²SCAN+rVV10", "starting_structure": "a calculated one from the Alexandria database"}, "values": {"electron_mass_mₑ": 0.53, "electron_masses_by_direction_mₑ": {"at 13° from the normal to the bc plane": 0.41, "at 13° from c": 0.6, "along b": 0.66}, "electron_density_of_states_mass_mₑ": 0.55, "effective_density_of_conduction_states_at_300_K_per_cm3": 1e+19, "conduction_bottom_at": "Γ", "distance_to_the_next_conduction_band_eV": 0.53, "hole_mass_mₑ": 0.87, "hole_masses_by_direction_mₑ": {"at 17° from the normal to the bc plane": 0.53, "along b": 1.1, "at 17° from c": 1.5}, "hole_density_of_states_mass_mₑ": 1.7, "effective_density_of_valence_states_at_300_K_per_cm3": 5.6e+19, "valence_top_at": "near k = (0, 0.2, 0)", "distance_to_the_next_valence_band_eV": 0.0}, "ground_state": {"method": "r²SCAN+rVV10", "program": "dft", "energy_above_hull_meV_per_atom": 33, "magnetic_order": "none"}, "notes_on_the_results": {"notes": ["With spin–orbit coupling the valence top is at Γ, so the holes' masses may differ from these.", "The remaining notes are on the crystal's structure and ground state.", "Another structure of this formula, one from our own calculations in space group Cc, lies 32 meV per atom below the crystal."]}, "run_times": {"this_property": ["r²SCAN+rVV10 single point with band energies, 7 runs (20 atoms, 36 k-points): from 15 s (bands at 1 k-point) to 97 s (bands at 320 k-points) on 16 vCPUs, summing to 5.8 min.", "BoltzTraP2, band interpolation and Boltzmann transport (20 atoms, 8 bands, 700 irreducible k-points): 14 s on 4 vCPUs (Intel Xeon).", "Together these used 94 vCPU-minutes."]}}